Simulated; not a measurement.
{"formula": "BaPt2CuGa4", "space_group": "R-3m", "property": "plasma frequency and Fermi velocity", "method": {"name": "r²SCAN", "program": "The DFT code and BoltzTraP2 26.3.1", "known_error": "In our tests on 28 metals, its plasma frequencies missed the measured ones by 13% in the median and were mostly too high, most of all in the magnets Fe and FeSn, at 1.7 and 2.6 times the measured."}, "notes": ["BoltzTraP2 interpolated the bands from 144 irreducible k-points. The sums over the Fermi surface are at 300 K, without spin–orbit coupling. The plasma frequency is Drude's, unscreened. All electrons are taken to have one mean free path λ, which isn't calculated. Correlations that make electrons heavier are left out."], "structure": {"cell": {"a": 4.295, "c": 28.919}, "sites": [["Ba", "3a", 0, 0, 0], ["Pt", "6c", 0, 0, 0.2251], ["Cu", "3b", 0, 0, 0.5], ["Ga", "6c", 0, 0, 0.1334], ["Ga", "6c", 0, 0, 0.4112]], "relaxed_in": "r²SCAN", "starting_structure": "a calculated one from the Alexandria database"}, "values": {"plasma_frequency_eV": 5.37, "rms_fermi_velocity_1e5_m_per_s": 7.33, "resistivity_times_mean_free_path_1e-16_ohm_m2": 13.5, "lowest_plasma_frequency_eV": 2.94, "highest_plasma_frequency_eV": 6.24, "resistivity_times_mean_free_path_along_best_axis_1e-16_ohm_m2": 10.4, "resistivity_times_mean_free_path_along_worst_axis_1e-16_ohm_m2": 32.0}, "ground_state": {"method": "r²SCAN", "program": "dft", "energy_above_hull_meV_per_atom": 100, "magnetic_order": "none"}, "notes_on_the_results": {"notes": ["The plasma frequency is 6.24 eV in the ab plane and 2.94 along c, with a root mean square of 5.37. On their own k-mesh, these sums have 0.39 states per eV and atom at the Fermi level.", "The resistivity times λ is 10.4 × 10⁻¹⁶ Ω m² in the ab plane and 32.0 along c, with a harmonic mean of 13.5."]}, "run_times": {"this_property": ["r²SCAN single point with band energies (8 atoms, 392 k-points, bands at 66 k-points): 55 s on 4 vCPUs (Intel Xeon).", "r²SCAN single point with band energies, 2 runs (8 atoms, 392 k-points): 10 s (bands at 144 k-points) and 22 s (bands at 320 k-points) on 16 vCPUs.", "BoltzTraP2, band interpolation and Boltzmann transport, 2 runs (8 atoms, 6 bands): 12 s (66 irreducible k-points) and 13 s (144 irreducible k-points) on 4 vCPUs (AMD EPYC).", "Together these used 14 vCPU-minutes."]}}